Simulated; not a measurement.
{"film": "Mo3Si", "face": "Mo₃Si(110)", "precursor": "Mo(PF3)6", "co_reactants": ["Si2Cl6", "H2"], "about": "A calculated cycle of thermal atomic layer deposition (ALD), in growth on one face of the film itself, so it says nothing of nucleation on another material. Its values are calculated, and use a measurement only where they say so. The precursor and the process may never have been tried, and volatility wasn't calculated. * marks an adsorbed species, (g) a gas and (s) a solid. Formulas show which atoms are joined, and no multiple bonds.", "caveat": "In rev-vdW-DF2's tests of this slab with Cl, CO and an adatom, a finer k-mesh than the energies' moved an energy of adsorption by up to 0.008 eV (0.5%), a wider cell (where the site was the same) by 0.005 eV (0.3%), and more held layers by 0.05 eV (3.1%), where the percentages are of those energies' mean size.", "series": ["Thermal ALD on Mo₃Si(110) with Si2Cl6 and then H2, in which the metal's precursor changes", "Thermal ALD on Mo₃Si(110) from Mo(PF3)6, in which the co-reactant changes", "Thermal ALD from Mo(PF3)6 and Si2Cl6 and then H2, in which the film or its face changes"], "conditions": "Mo(PF3)6 at 10 Pa for 2 s, then Si2Cl6 at 100 Pa for 10 s, then H2 at 100 Pa for 10 s, each followed by 5 s in vacuum.", "method": {"slab": "The slab was cut from the crystal at rev-vdW-DF2's lattice (a = 4.891 Å), and is 6.7 Å thick, with its lowest 44% of atoms held and Si outermost. In rev-vdW-DF2 it had the lowest surface energy of 15 endings of 5 low-index faces that aren't polar, each in its smallest cell, at chemical potentials midway between those of the film's equilibria with its two neighbouring solids.", "dft": "Plane-wave PAW DFT in our DFT code. Each adsorbed fragment and each step was calculated alone on a slab about 11 to 14 Å wide. Learned potentials proposed poses and paths, and rev-vdW-DF2 gave the structures and the adsorbates' harmonic vibrations. r²SCAN+rVV10, optB88-vdW and RPBE are single points on those. optB88-vdW is close kin to rev-vdW-DF2, so their agreement shows little. RPBE has no dispersion, and can leave a molecule unbound on those structures, which acts as a false barrier to its landing, so its kinetics means little for bulky precursors.", "network": "The steps were listed by rule: the loss of each ligand, the scissions of small fragments, chosen transfers of H and of ligands, and the ways to volatile products. A step outside that list may be faster. A metal complex or silane that any of our cycles doses is taken only in the pose in which it lands, even where a step makes it on the face. Some have a form that is lower by 0.2 to about 2 eV, so such a step can be far too slow.", "rates": "Harmonic transition-state theory, on the adsorbates' own modes less a saddle's lowest, with those under 50 cm⁻¹ raised to that, and ideal gases with their full entropy. There's no tunnelling, and equivalent paths count once. Diffusion and a molecule's landing in its adsorbed state are assumed to have no barrier. An atom joins or leaves a solid, with no barrier, as a bare adatom. On a flat face a lone one usually lies well above the solid, so the last ligand may leave more easily at a real step or island. A metal atom can also do so with one of the face's O, as at a kink, and in a further run with one halogen. Either can give etching, which may or may not be real. Where DFT's layers of a compound film's own elements, or of Al or Zn, gather into islands, atoms also pass straight between those and the solids, which can speed etching as well as growth, though a step's values are a lone adatom's. Other atoms first have to leave theirs.", "simulation": "Our own mean-field rate equations, with 15 sites a nm² and nothing fitted to measurements, ran from the clean face for up to 100 cycles. Residues can go on building up for thousands, so even a growth that isn't marked as still changing may later fall, or stop. By-products never return, one with a metal, Si or B but no C or H leaves no faster than its vapour pressure in that functional allows (where it isn't also a reactant, and the calculated solids and 100 Pa of O2 can make it up; RPBE's is often many powers of ten above the others', and can give false etching), and the face keeps its structure. In a cycle, residues stay on top and block the face, and a solid that their chemical potentials favour is only noted. The precursor was also run by itself, on the steps that all its cycles on this face share, and once more with its metal's carbides, nitrides, oxides and phosphides free to grow and one atomic layer of the film within reach. Any carbon of its own can also become graphite, with no barrier, in a third such run, and in no other. In those three its own O, and its N except on a nitride, are crowded as its other fragments are. No other solid has a surface of its own, so the model can miss the growth of an oxide that ends a real window. The cycles ended sooner only where they repeated exactly, or were very slow to integrate. Any others are marked as still changing if their deposit varied by over 5% plus 0.005 atoms a nm² in the last 30, unless they swing. A swing's mean can depend on the time steps. The metal and each calculated compound of the film's two elements can grow, with no barrier to nucleation or to mixing, though a bare metal atom reaches a compound only through its pure solid, and one atomic layer of the earlier film can react in each cycle, or in the whole of a reactant's run by itself. Many windows rest on that depth. Si or B that nothing takes up stays adsorbed, so its dose limits itself by assumption. Bare foreign adatoms that are under 1e-20 a site name no solid, unless the face also holds islands of them, or bare carbon chains.", "crowding": "A fragment's binding weakens as in DFT's layers of it, or of one with the same two or more atoms other than H, and steeply beyond the densest, which a small cell can make too sharp for a large ligand. Any other, and NH3, is raised by the layer's spreading pressure times its van der Waals footprint, and if it's volatile by at most its binding. Any attraction in DFT's layers is left out, unless single atoms gather into islands. A gas with a calculated vapour pressure counts as volatile above 1e-4 Pa, a sharp switch that can itself start or stop the growth. Only this cycle's own layers lend their curves, so another cycle on this face may crowd the same fragment differently. A molecule that may lie on top of the layer takes almost no room, so one that evaporates slowly can pile up past a layer. A metal complex's saddle is raised as its reactants are, and any other by the mean of its two sides. There are no hydrogen bonds between unlike species, so NH3 and H2O are hindered too much. In 5678 of our rev-vdW-DF2 calculations of a fragment or a saddle in a layer of another, made after this rule was chosen, the mean rise was 0.52 eV, and 0.80 eV by this rule, whose mean error was 0.50 eV (77% of the rises' mean size). 40% of those layers were of O, CO, Cl or F, and 75% on pure metals. A full layer can jam, since a step's products need their whole size in it, which can give a false lack of growth. Growth can be very sensitive to those sizes: making one residue 7% smaller cut one cycle's a hundredfold, and giving fragments that differ only in H their own sizes, in place of one, moved some onsets by over 200 K, in several functionals alike. The model also assumes that H crowds only H, that bare metal atoms crowd only each other, that a co-reactant's own O, N, halogen, Si, B, Al or Zn species crowd only each other (but for O beside a halide or oxide precursor), and that all the rest crowd each other. In DFT's layers those groups do crowd each other. The assumption stands in for a real layer's defects and for reactions on top of it, so the groups' amounts can add up to more than a real face holds. One further run has a single group."}, "checks_against_measurements": ["This model missed our pass mark against published processes (70% of each outcome right, and temperatures within 50 K, better than guessing their median and 75% in order). So did an earlier version, whose cases guided its changes. It ran at its own doses, on flat faces, and is fitted to no case, but wasn't built blind to any. Growth counted, self-limited or not, at any temperature that the paper tried, unless one foreign solid stayed favoured. The figures are rev-vdW-DF2's. Its new cases are too few for a pass. Of 6 processes that grew the metal, it grew it in 3, but all of those are just old cases with one more dose. In 6 that grew an oxide or a nitride, it grew no metal, but nothing else either. For 7 precursors, its temperatures of decomposition were a mean 219 K from the published ones (42% of the absolute temperature; +162 K with its sign), or 120 K (23%; +40 K) if their carbon can become graphite, against 85 K for guessing their median. Many of the published ones are only upper bounds, and one is disputed. On the old cases, which are no test of the changes, it grew the metal in 19 of the 24 that did (RPBE in 4, and rev-vdW-DF2 in 2 if every adsorbate crowds every other), and wrongly in 3 of the 11 that didn't. It was off by 78 K (16%; +58 K) in 18 lowest reported temperatures of growth, against 47 K for guessing, and by 267 K (50%; +255 K) in 8 of decomposition, or 126 K (24%; +37 K) with graphite, against 86 K. Temperatures outside 50 to 650 °C count as those ends, and without graphite 9 of the 15 precursors didn't decompose below 650 °C. Most of the processes that grew the metal burn the ligands of Ru, Rh or Ir, and none confirms the model's growth from a chloride, or of a silicide or an aluminide.", "Against the tabulated enthalpies of 26 whole reactions of 12 precursors (halides, carbonyls and RuO₄), for each molecule of precursor, the mean absolute error was 1.57 eV (47% of the mean size) in rev-vdW-DF2, 1.59 (47%) in r²SCAN+rVV10, 1.94 (57%) in optB88-vdW and 1.76 (52%) in RPBE. Every one was too far uphill in every method, so the methods' spread doesn't show this error. VASP repeated three of them in all but RPBE, and was a further 0.05 to 0.36 eV uphill (2% to 13% of the error). In rev-vdW-DF2, 93 differences between them of over 0.3 eV (5.1 on average) were 15% off, and 95% had the right sign. So rev-vdW-DF2 missed our pass mark (0.5 eV and 15%). For 3 that burn two precursors' ligands, the mean absolute error was 5.53 eV (8.9% of the mean size) in rev-vdW-DF2, 4.46 (7.1%) in r²SCAN+rVV10, 5.67 (9.1%) in optB88-vdW and 4.88 (7.8%) in RPBE. So rev-vdW-DF2 missed our pass mark (the same).", "Against 15 barriers of small molecules on Ru, Rh, Ir and NiAl, derived from measurements (three are those of functionals that match molecular beams, one of them RPBE), the mean absolute error was 0.41 eV (46% of the mean size) in rev-vdW-DF2, 0.50 (55%) in r²SCAN+rVV10, 0.35 (39%) in optB88-vdW and 0.16 (18%) in RPBE. On average rev-vdW-DF2 put the 7 from the gas 0.56 eV (77%) too low, the 5 splittings on the surface 0.29 eV (31%) too low and the 3 recombinations 0.28 eV (22%) too high. In rev-vdW-DF2, 29 differences between them of over 0.2 eV (0.87 on average) were 58% off, and 86% had the right sign. So rev-vdW-DF2 missed our pass mark (0.2 eV and 25%, with differences under 50% off and 85% right in sign). RPBE met it. Trends between faces are barely tested. No measured case had a halogen, a precursor or a large ligand, or was on Mo or a silicide.", "Against 9 binding energies of H, O and small molecules on Ru, Rh and Ir, derived from measurements, the mean absolute error was 0.33 eV (29% of the mean size) in rev-vdW-DF2, 0.49 (43%) in r²SCAN+rVV10, 0.33 (29%) in optB88-vdW and 0.29 (25%) in RPBE. In rev-vdW-DF2, all of them were too strong. RPBE's error is mostly that of NH₃ and two alkanes, which it binds too weakly or not at all. In rev-vdW-DF2, 7 differences between them of over 0.2 eV (0.61 on average) were 25% off, and 100% had the right sign. So rev-vdW-DF2 missed our pass mark (0.2 eV and 25%, with differences under 50% off and 85% right in sign). Trends between faces are barely tested. No measured case had a halogen, a precursor or a large ligand, or was on Mo or a compound."], "this_network": {"fragments": 65, "steps": {"with a saddle": 72, "with no saddle on their lowest proposed path": 4, "with an estimated top": 2, "dropped, since a fragment of theirs falls apart by itself": 2}, "layers": 11}, "how_steps_are_given": "Each functional's list is the reaction energy and the barrier (electronic, in eV), and log10 of the rate constant per second at 200, 300 and 400 °C. All are for the bare face, and count from reactants that lie apart, so crowding changes them. A rate is the constant times each reactant's coverage, and a landing's is for one site at its dose's pressure. The bonds and the prefactor are rev-vdW-DF2's, and the prefactor goes with the electronic barrier at 300 °C. The lists of fastest steps rank only scissions, chosen transfers and desorption, and not additions or most other reverse steps, which may be faster.", "cycle": {"simulation": "rev-vdW-DF2's at 400 °C", "outcome": "no growth of Mo3Si", "route": "A closed route for one unit of film, which doesn't run at any useful rate. It's pieced together from the commonest steps in any of that simulation's cycles, with a preference for taking up a co-reactant and for ordinary by-products. On balance this route takes up no H2.", "net": {"reaction": "3 Mo(PF3)6(g) + 2 Si2Cl6(g) → Mo3Si(s) + 3 SiCl4(g) + 18 PF3(g)", "electronic energy, and free energy at 200, 300 and 400 °C with each gas at 1 bar, in eV": {"rev-vdW-DF2": [7.75, -6.13, -8.73, -11.29], "r²SCAN+rVV10": [11.43, -2.45, -5.05, -7.61], "optB88-vdW": [8.33, -5.55, -8.16, -10.71], "RPBE": [4.07, -9.81, -12.42, -14.97]}, "agreement": "The functionals agree on the sign at 300 °C, where they differ by up to 7.37 eV, or 86% of its mean size.", "by_other_methods": {"about": "Enthalpy at 298 K, partly from measurement. The gases and the solid's free atoms are in each method, in Gaussians, with rev-vdW-DF2's vibrations. The atoms condense by their elements' measured enthalpies of sublimation (CRC Handbook, 2000), and a compound forms from its elements in rev-vdW-DF2. It has no spin–orbit coupling, whose lowering of a heavy atom would put deposition further downhill. No rate or simulation uses it. Against the tabulated enthalpies of 12 reductions of gaseous halides and oxides by H₂, the mean absolute error was 0.46 eV (20% of the mean size) in ωB97M-V, 0.55 (23%) in ωB97M(2) and 0.35 (15%) in CCSD(T). So ωB97M-V missed our pass mark (0.5 eV and 15%). On the 26 reactions by which the slabs' methods were checked, the mean absolute error was 0.72 eV (21% of the mean size) in ωB97M-V, 0.85 (25%) in ωB97M(2) and 0.32 (9.4%) in CCSD(T). On the 3 that burn ligands, the mean absolute error was 1.68 eV (2.7% of the mean size) in ωB97M-V, 1.68 (2.7%) in ωB97M(2) and 0.32 (2.1%) in CCSD(T) (on the 1 that gave a value). No scored case had Rh or Ir.", "enthalpy_at_25_°C_eV": {"ωB97M-V": 5.01, "ωB97M(2)": 7.33}}}, "doses": [{"dose": "Mo(PF3)6", "sum": "3/5 MoSi2(s) + 3 Mo(PF3)6(g) → 6/5 Mo3Si(s) + 18 PF3(g)", "steps": [{"step": "Mo(PF3)6(g) → Mo(PF3)6*", "times": "3", "rev-vdW-DF2": [-0.48, 0.0, 3.2, 2.6, 2.2], "r²SCAN+rVV10": [-0.65, 0.0, 3.5, 3.5, 3.4], "optB88-vdW": [-0.7, 0.0, 3.5, 3.5, 3.4], "RPBE": [0.36, 0.36, -5.8, -4.8, -4.2]}, {"step": "Mo(PF3)6* → Mo(PF3)5* + PF3*", "times": "3", "rev-vdW-DF2": [-1.04, 1.34, -0.6, 1.9, 3.6], "r²SCAN+rVV10": [-1.19, 1.45, -1.7, 0.9, 2.8], "optB88-vdW": [-0.98, 1.25, 0.4, 2.7, 4.3], "RPBE": [0.46, 1.54, -2.7, 0.1, 2.1], "bonds_at_the_saddle": "Mo–P 3.81 Å", "log10_prefactor": 13.6}, {"step": "Mo(PF3)5* → Mo(PF3)4* + PF3*", "times": "3", "rev-vdW-DF2": [-1.78, 0.01, 12.2, 12.3, 12.3], "r²SCAN+rVV10": [-1.74, 0.0, 12.4, 12.4, 12.4], "optB88-vdW": [-1.62, 0.01, 12.2, 12.2, 12.2], "RPBE": [-1.93, 0.0, 12.4, 12.4, 12.4], "bonds_at_the_saddle": "Mo–F 2.74 Å", "log10_prefactor": 12.3}, {"step": "Mo(PF3)4* → Mo(PF3)3* + PF3*", "times": "3", "rev-vdW-DF2": [-1.24, 0.91, 5.1, 6.8, 8.0], "r²SCAN+rVV10": [-1.21, 1.13, 2.8, 4.8, 6.3], "optB88-vdW": [-1.15, 0.83, 5.9, 7.4, 8.5], "RPBE": [-1.11, 0.76, 6.7, 8.1, 9.1], "bonds_at_the_saddle": "Mo–P 3.40 Å", "log10_prefactor": 14.8}, {"step": "Mo(PF3)3* → Mo(PF3)2* + PF3*", "times": "3", "rev-vdW-DF2": [0.13, 1.26, 0.7, 3.0, 4.7], "r²SCAN+rVV10": [0.24, 1.48, -1.6, 1.1, 3.1], "optB88-vdW": [0.15, 1.21, 1.2, 3.5, 5.0], "RPBE": [-0.1, 1.14, 2.0, 4.1, 5.6], "bonds_at_the_saddle": "Mo–P 3.37 Å", "log10_prefactor": 14.1}, {"step": "Mo(PF3)2* → Mo(PF3)* + PF3*", "times": "3", "rev-vdW-DF2": [0.06, 1.13, 2.0, 4.1, 5.6], "r²SCAN+rVV10": [0.17, 1.36, -0.4, 2.1, 3.9], "optB88-vdW": [0.07, 1.08, 2.6, 4.6, 6.0], "RPBE": [-0.04, 1.08, 2.6, 4.6, 6.0], "bonds_at_the_saddle": "Mo–P 3.21 Å", "log10_prefactor": 14.1}, {"step": "Mo(PF3)* → Mo* + PF3*", "times": "3", "note": "Its lowest proposed path had no saddle. Any further barrier is the height of a pose on that path over the lowest one.", "rev-vdW-DF2": [-0.04, 1.15, 2.4, 4.6, 6.1], "r²SCAN+rVV10": [-0.06, 1.32, 0.6, 3.1, 4.9], "optB88-vdW": [-0.01, 1.11, 2.8, 5.0, 6.5], "RPBE": [0.08, 1.02, 3.8, 5.8, 7.2], "log10_prefactor": 14.7}, {"step": "PF3* → PF3(g)", "times": "18", "rev-vdW-DF2": [1.44, 1.44, 2.2, 4.6, 6.3], "r²SCAN+rVV10": [1.68, 1.68, -0.4, 2.5, 4.5], "optB88-vdW": [1.43, 1.43, 2.2, 4.7, 6.4], "RPBE": [0.87, 0.87, 8.2, 9.7, 10.6], "log10_prefactor": 17.3}, {"step": "3/5 MoSi2(s) → 1/5 Mo3Si(s) + Si*", "reaction_energy_eV": {"rev-vdW-DF2": 0.23, "r²SCAN+rVV10": 0.28, "optB88-vdW": 0.2, "RPBE": 0.29}}, {"step": "Mo* → Mo(s)", "times": "3", "reaction_energy_eV": {"rev-vdW-DF2": -1.19, "r²SCAN+rVV10": -1.27, "optB88-vdW": -1.19, "RPBE": -1.09}}, {"step": "3 Mo(s) + Si* → Mo3Si(s)", "reaction_energy_eV": {"rev-vdW-DF2": -0.87, "r²SCAN+rVV10": -1.03, "optB88-vdW": -0.8, "RPBE": -0.95}}]}, {"dose": "Si2Cl6", "sum": "1/5 Mo3Si(s) + 2 Si2Cl6(g) → 3/5 MoSi2(s) + 3 SiCl4(g)", "steps": [{"step": "Si2Cl6(g) → Si2Cl6*", "times": "2", "rev-vdW-DF2": [-0.66, 0.0, 4.7, 4.7, 4.6], "r²SCAN+rVV10": [-0.71, 0.0, 4.7, 4.7, 4.6], "optB88-vdW": [-0.74, 0.0, 4.7, 4.7, 4.6], "RPBE": [0.93, 0.93, -10.2, -8.2, -6.8]}, {"step": "Si2Cl6* → 2 SiCl3*", "times": "2", "note": "Its top isn't a converged saddle, but is held where a learned potential's was.", "rev-vdW-DF2": [-2.06, 0.08, 12.7, 12.8, 12.9], "r²SCAN+rVV10": [-1.88, 0.56, 7.5, 8.5, 9.2], "optB88-vdW": [-2.0, 0.24, 10.9, 11.3, 11.6], "RPBE": [-2.04, 0.69, 6.2, 7.4, 8.3], "log10_prefactor": 13.5}, {"step": "SiCl3* → SiCl2* + Cl*", "rev-vdW-DF2": [0.09, 0.33, 9.5, 10.1, 10.6], "r²SCAN+rVV10": [0.09, 0.42, 8.7, 9.4, 10.0], "optB88-vdW": [0.14, 0.35, 9.3, 10.0, 10.4], "RPBE": [0.15, 0.45, 8.3, 9.2, 9.7], "bonds_at_the_saddle": "Si–Cl 3.01 Å", "log10_prefactor": 13.1}, {"step": "SiCl2* → SiCl* + Cl*", "rev-vdW-DF2": [0.01, 0.42, 8.3, 9.1, 9.6], "r²SCAN+rVV10": [-0.02, 0.46, 7.8, 8.7, 9.3], "optB88-vdW": [0.05, 0.44, 8.1, 8.9, 9.5], "RPBE": [-0.03, 0.31, 9.5, 10.0, 10.4], "bonds_at_the_saddle": "Cl–Si 2.25 Å", "log10_prefactor": 12.7}, {"step": "SiCl* → Cl* + Si*", "rev-vdW-DF2": [-0.14, 0.24, 10.0, 10.4, 10.7], "r²SCAN+rVV10": [-0.07, 0.36, 8.7, 9.3, 9.8], "optB88-vdW": [-0.07, 0.27, 9.6, 10.1, 10.5], "RPBE": [0.12, 0.39, 8.4, 9.1, 9.6], "bonds_at_the_saddle": "Si–Cl 2.30 Å", "log10_prefactor": 12.5}, {"step": "SiCl3* + Cl* → SiCl4*", "times": "3", "note": "Its top is the highest of several saddles.", "rev-vdW-DF2": [1.21, 1.47, -3.3, -0.5, 1.4], "r²SCAN+rVV10": [1.04, 1.39, -2.5, 0.1, 2.0], "optB88-vdW": [1.14, 1.47, -3.3, -0.5, 1.4], "RPBE": [0.78, 1.41, -2.6, 0.0, 1.9], "bonds_at_the_saddle": "Si–Cl 2.14 Å", "log10_prefactor": 12.4}, {"step": "SiCl4* → SiCl4(g)", "times": "3", "rev-vdW-DF2": [0.43, 0.43, 11.7, 12.3, 12.7], "r²SCAN+rVV10": [0.47, 0.47, 11.3, 11.9, 12.4], "optB88-vdW": [0.54, 0.54, 10.6, 11.3, 11.9], "RPBE": [-0.3, 0.0, 13.0, 13.1, 13.1], "log10_prefactor": 16.1}, {"step": "1/5 Mo3Si(s) + Si* → 3/5 MoSi2(s)", "reaction_energy_eV": {"rev-vdW-DF2": -0.23, "r²SCAN+rVV10": -0.28, "optB88-vdW": -0.2, "RPBE": -0.29}}]}]}, "competing_reactions": {"fastest_steps_of_each_reactant_and_ligand": {"Mo(PF3)6*": [{"step": "Mo(PF3)6* → Mo(PF3)6(g)", "rev-vdW-DF2": [0.48, 0.48, 13.0, 13.1, 13.1], "r²SCAN+rVV10": [0.65, 0.65, 11.5, 12.5, 13.1], "optB88-vdW": [0.7, 0.7, 11.0, 12.0, 12.8], "RPBE": [-0.36, 0.0, 13.0, 13.1, 13.1], "log10_prefactor": 17.3}, {"step": "Mo(PF3)6* → Mo(PF3)5* + PF3*", "values": "as above"}], "Si2Cl6*": [{"step": "Si2Cl6* → 2 SiCl3*", "values": "as above"}, {"step": "Si2Cl6* → SiCl2SiCl3* + Cl*", "note": "Its top is the highest of several saddles.", "rev-vdW-DF2": [-1.39, 0.02, 11.9, 12.0, 12.0], "r²SCAN+rVV10": [-1.23, 0.07, 11.5, 11.6, 11.7], "optB88-vdW": [-1.33, 0.05, 11.6, 11.7, 11.8], "RPBE": [-1.27, 0.13, 10.8, 11.1, 11.2], "bonds_at_the_saddle": "Si–Cl 2.13 Å", "log10_prefactor": 12.2}, {"step": "Si2Cl6* → Si2Cl6(g)", "rev-vdW-DF2": [0.66, 0.66, 10.9, 11.9, 12.6], "r²SCAN+rVV10": [0.71, 0.71, 10.4, 11.5, 12.3], "optB88-vdW": [0.74, 0.74, 10.0, 11.2, 12.0], "RPBE": [-0.93, 0.0, 13.0, 13.1, 13.1], "log10_prefactor": 17.7}], "H2*": [{"step": "H2* → H2(g)", "rev-vdW-DF2": [0.38, 0.38, 11.6, 12.2, 12.5], "r²SCAN+rVV10": [0.45, 0.45, 10.9, 11.5, 12.0], "optB88-vdW": [0.32, 0.32, 12.2, 12.6, 12.9], "RPBE": [0.16, 0.16, 13.0, 13.1, 13.1], "log10_prefactor": 15.5}, {"step": "H2* → 2 H*", "rev-vdW-DF2": [0.2, 0.24, 10.7, 11.1, 11.3], "r²SCAN+rVV10": [0.16, 0.26, 11.1, 11.4, 11.6], "optB88-vdW": [0.27, 0.27, 9.9, 10.4, 10.7], "RPBE": [0.3, 0.3, 9.7, 10.2, 10.6], "bonds_at_the_saddle": "H–H 1.39 Å", "log10_prefactor": 13.2}], "PF3*": [{"step": "PF3* → PF2* + F*", "rev-vdW-DF2": [-0.15, 0.84, 3.9, 5.4, 6.5], "r²SCAN+rVV10": [-0.01, 0.97, 2.5, 4.3, 5.5], "optB88-vdW": [-0.16, 0.86, 3.6, 5.2, 6.3], "RPBE": [-0.2, 0.91, 3.1, 4.8, 6.0], "bonds_at_the_saddle": "P–F 2.01 Å", "log10_prefactor": 12.8}, {"step": "PF3* → PF3(g)", "values": "as above"}]}, "the_precursor_alone": {"about": "One dose and purge of the precursor on the clean face at 400 °C, in rev-vdW-DF2's simulation.", "gases_given_off_less_taken_up_per_nm2": {}, "left_on_each_nm2": {}}, "by_thermodynamics": {"about": "Each reactant's most favourable overall reaction by itself or with the film, whatever its rate, among the calculated solids and this network's gases, by rev-vdW-DF2's free energy at 300 °C.", "Mo(PF3)6": {"reaction": "9/2 Mo3Si(s) + Mo(PF3)6(g) → 17/4 Mo3P(s) + 7/4 MoP(s) + 9/2 SiF4(g)", "electronic energy, and free energy at 200, 300 and 400 °C with each gas at 1 bar, in eV": {"rev-vdW-DF2": [-14.88, -17.57, -18.08, -18.58], "r²SCAN+rVV10": [-14.8, -17.5, -18.01, -18.51], "optB88-vdW": [-15.12, -17.81, -18.32, -18.82], "RPBE": [-14.39, -17.09, -17.6, -18.1]}, "agreement": "The functionals agree on the sign at 300 °C, where they differ by up to 0.72 eV, or 4% of its mean size."}, "Si2Cl6": {"reaction": "5/8 Mo3Si(s) + Si2Cl6(g) → 3/8 Mo5Si3(s) + 3/2 SiCl4(g)", "electronic energy, and free energy at 200, 300 and 400 °C with each gas at 1 bar, in eV": {"rev-vdW-DF2": [-0.46, -0.73, -0.78, -0.82], "r²SCAN+rVV10": [-0.54, -0.81, -0.86, -0.91], "optB88-vdW": [-0.35, -0.62, -0.67, -0.72], "RPBE": [-0.49, -0.76, -0.81, -0.86]}, "agreement": "The functionals agree on the sign at 300 °C, where they differ by up to 0.19 eV, or 24% of its mean size."}, "H2": "none"}, "decomposition_in_the_gas": {"method": "Single points in Gaussian bases in our DFT code, on PBE0-D3(BJ) structures, for the single steps that a search with the learned potential OrbMol-v2 found likeliest. Saddles have transition-state theory's rates, and bonds that break without one a ceiling, from rejoining at every collision. The rates are for 10 Pa of the vapour in 100 Pa of N2, and are forward ones alone, so less is lost where the products rejoin. Surfaces, chains and routes of several steps aren't counted, and can be far faster. Against 5 measured rates of silanes' and aluminium alkyls' eliminations at high pressure, the rates were off by a mean factor of 18.1 in ωB97M-V, 19.8 in PBE0-D3(BJ) and 86.0 in r²SCAN-D4. As free-energy barriers, in ωB97M-V, 8 differences between them of over 0.2 eV (0.68 on average) were 29% off, and 100% had the right sign. So ωB97M-V missed our pass mark (tenfold, with differences under 50% off and 85% right in sign). No transition metal's rate was checked, nor the slowing at low pressure. These rates aren't in the simulation.", "Mo(PF3)6": {"fastest_at_400_°C": "Mo(PF3)6 → Mo(PF3)5 + PF3", "log10 of a ceiling on the calculated channels' forward rate per second at 200, 300 and 400 °C": {"ωB97M-V": [0.9, 4.5, 6.5], "PBE0-D3(BJ)": [0.1, 3.7, 6.2], "r²SCAN-D4": [0.7, 4.3, 6.5], "ωB97M(2)": [-0.1, 3.6, 6.1]}}, "Si2Cl6": {"fastest_at_400_°C": "Si2Cl6 → SiCl4 + SiCl2", "log10 of the calculated channels' forward rate per second at 200, 300 and 400 °C": {"ωB97M-V": [-7.2, -3.5, -1.0], "PBE0-D3(BJ)": [-7.7, -3.9, -1.3], "r²SCAN-D4": [-7.7, -4.0, -1.3], "ωB97M(2)": [-8.3, -4.4, -1.7], "CCSD(T)": [-8.8, -4.8, -2.1]}}, "H2": {"fastest_at_400_°C": "H2 → 2 H", "log10 of a ceiling on the calculated channels' forward rate per second at 200, 300 and 400 °C": {"ωB97M-V": [-39.8, -31.6, -25.8], "PBE0-D3(BJ)": [-38.0, -30.1, -24.5], "r²SCAN-D4": [-39.4, -31.3, -25.6], "ωB97M(2)": [-39.8, -31.6, -25.8], "CCSD(T)": [-40.2, -31.9, -26.1]}}}}, "simulated_growth": {"about": "Simulated every 25 °C. Growth is the metal's atoms a nm² in the last cycle, and counts from 0.15. It's unlimited, as in chemical vapour deposition, if it's over 30 or if a dose of the precursor by itself still deposits over a quarter as much after 200 to 1,900 s of it, on the shared steps, which lack any traps or routes that this cycle's add. That deposit may then still be changing, by tenfold or more. What one reactant deposits otherwise is named at about that share, and etching is a net loss of the metal. Such rates assume an endless supply of gas. Self-limited growth needn't be saturated, since the cycle may clear the residues that stop a reactant by itself. A window is where growth is self-limited, the metal's share of the deposit is within 9 at.% of the film's, the precursor doesn't go on depositing with its residues, and no foreign solid is named. One is named only if it's favoured at the end of every dose (in unlimited growth, of the precursor's), among the elements and the incomplete set of compounds, nearly all binary, that were calculated. The face also has to hold over one atom a nm² of each of its foreign elements, even if only in whole ligands, so a solid may be favoured within a window too. Of several, the one that gains most for each of its atoms is named, though another may be more stable. All four functionals put every checked deposition from a halide, a carbonyl or RuO4 too far uphill, by about half of its enthalpy's mean size, so a lack of growth, or etching, may be false even where they agree.", "rev-vdW-DF2": {"outcomes": {"50 to 450 °C": "no growth of Mo3Si", "475 to 550 °C": "etching", "575 to 650 °C": "etching; a dose converts or removes nearly all of the main solid within reach, so the amounts may depend on that assumed depth"}, "°C": [100, 150, 200, 250, 300, 350, 400], "Mo in a cycle": [0, 0, 0, 0, 0, 0, 0], "Si in a cycle": [0, 0, 0, 0, 0, 0, 0], "Mo from the precursor alone": [0, 0, 0, 0, 0, 0, 0], "still_changing_in_the_last_cycle": "75 °C", "at_400_°C_where_the_cycles_give_no_growth": {"left_on_each_nm2": {"Si*": 2.8}, "most_limiting_step": "Mo(PF3)6* → Mo(PF3)5* + PF3*, in the dose and purge of Mo(PF3)6. Its barrier on the bare face is 1.34 eV. Made ten times faster both ways, it raises the growth a few cycles later from 1.2e-06 to 1.2e-05, the most of 26 tried that pile up no residue. Over the last 20 of 200 more cycles the mean growth is 1.2e-05 with that haste, and 1.2e-06 without."}}, "r²SCAN+rVV10": {"outcomes": {"50 to 650 °C": "no growth of Mo3Si"}, "°C": [100, 150, 200, 250, 300, 350, 400], "Mo in a cycle": [0, 0, 0, 0, 0, 0, 0], "Si in a cycle": [0, 0, 0, 0, 0, 0, 0], "Mo from the precursor alone": [0, 0, 0, 0, 0, 0, 0], "at_400_°C_where_the_cycles_give_no_growth": {"left_on_each_nm2": {"Si*": 5.7}, "most_limiting_step": "Mo(PF3)6* → Mo(PF3)5* + PF3*, in the dose and purge of Mo(PF3)6. Its barrier on the bare face is 1.45 eV. Made ten times faster both ways, it raises the growth a few cycles later from 3.1e-06 to 3.1e-05, the most of 28 tried that pile up no residue. Over the last 20 of 200 more cycles the mean growth is 3.1e-05 with that haste, and 3.1e-06 without."}}, "optB88-vdW": {"outcomes": {"50 to 425 °C": "no growth of Mo3Si", "450 to 525 °C": "etching", "550 to 650 °C": "etching; a dose converts or removes nearly all of the main solid within reach, so the amounts may depend on that assumed depth"}, "°C": [100, 150, 200, 250, 300, 350, 400], "Mo in a cycle": [0, 0, 0, 0, 0, 0, 0], "Si in a cycle": [0.059, 0, 0, 0, 0, 0, 0], "Mo from the precursor alone": [0, 0, 0, 0, 0, 0, 0], "at_400_°C_where_the_cycles_give_no_growth": {"left_on_each_nm2": {"Si*": 0.11, "P*": 0.066}, "most_limiting_step": "Mo(PF3)6* → Mo(PF3)5* + PF3*, in the dose and purge of Mo(PF3)6. Its barrier on the bare face is 1.25 eV. Made ten times faster both ways, it raises the growth a few cycles later from 0.00023 to 0.0022, the most of 24 tried that pile up no residue. Over the last 20 of 200 more cycles the mean growth is 0.0014 with that haste, and 0.00022 without."}}, "RPBE": {"outcomes": {"50 to 650 °C": "no growth of Mo3Si"}, "°C": [100, 150, 200, 250, 300, 350, 400], "Mo in a cycle": [0, 0, 0, 0, 0, 0, 0], "Si in a cycle": [0, 0, 0, 0, 0, 0, 0], "Mo from the precursor alone": [0, 0, 0, 0, 0, 0, 0], "at_400_°C_where_the_cycles_give_no_growth": {"left_on_each_nm2": {}, "most_limiting_step": "Si2Cl6* → SiCl2SiCl3* + Cl*, in the dose and purge of Si2Cl6. Its barrier on the bare face is 0.13 eV. Made ten times faster both ways, it raises the growth a few cycles later from 1.7e-07 to 1.5e-06, the most of 6 tried that pile up no residue. Over the last 20 of 200 more cycles the mean growth is 1.5e-06 with that haste, and 1.7e-07 without."}}, "rev-vdW-DF2, if every adsorbate crowds every other": {"50 to 450 °C": "no growth of Mo3Si", "475 to 575 °C": "etching", "600 to 650 °C": "etching; a dose converts or removes nearly all of the main solid within reach, so the amounts may depend on that assumed depth"}, "rev-vdW-DF2, if a metal atom can join or leave the film with one halogen, as at a kink": {"50 to 450 °C": "no growth of Mo3Si", "475 to 550 °C": "etching", "575 to 650 °C": "etching; a dose converts or removes nearly all of the main solid within reach, so the amounts may depend on that assumed depth"}}, "one_simulated_cycle": {"about": "Cycle 100 of rev-vdW-DF2's simulation at 400 °C, on each nm². Only the largest amounts are given.", "doses": [{"dose": "Mo(PF3)6", "gases_given_off_less_taken_up": {}, "left_after_its_purge": {"Si*": 2.8}, "change_in_solids": {}}, {"dose": "Si2Cl6", "gases_given_off_less_taken_up": {"SiCl2(g)": 130, "Si2Cl6(g)": -130, "SiCl4(g)": 130}, "left_after_its_purge": {"Cl*": 3.5, "Si*": 1.5}, "change_in_solids": {"MoSi2(s)": 0.9, "Mo5Si3(s)": -0.18}}, {"dose": "H2", "gases_given_off_less_taken_up": {"HCl(g)": 3.5, "H2(g)": -1.8}, "left_after_its_purge": {"Si*": 2.8}, "change_in_solids": {"MoSi2(s)": -0.9, "Mo5Si3(s)": 0.18}}]}, "simulated_window_up_to_400_°C": {"rev-vdW-DF2": "none", "r²SCAN+rVV10": "none", "optB88-vdW": "none", "RPBE": "none", "agreement": "No functional has one.", "rev-vdW-DF2, if every adsorbate crowds every other": "none", "rev-vdW-DF2, if a metal atom can join or leave the film with one halogen, as at a kink": "none"}}